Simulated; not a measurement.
{"formula": "HfCuGa", "space_group": "P6_3/mmc", "property": "electron–phonon coupling and superconductivity", "method": {"name": "An attempt at harmonic phonons and their coupling to the electrons by linear response in PBEsol, with spin–orbit coupling", "program": "dft", "known_error": "In our tests on 11 heavy superconductors it gave 0.4 to 3.4 times the measured transition temperatures, and typically 0.8 times."}, "notes": ["The second relaxation has no spin–orbit coupling.", "It's in PBEsol since we don't run r²SCAN's linear response with spin–orbit coupling.", "The remaining notes are on the crystal's structure and ground state.", "A real form can lie above another if it is made at high pressure or temperature. DFT can also misrank two forms, as r²SCAN puts rutile above anatase, and hcp Co above bcc."], "caution": "The crystal's structure or ground state is in some doubt; see the notes after the results.", "values": {"electron_phonon_coupling_lambda": null, "superconducting_temperature_K": null}, "structure": {"cell": {"a": 4.194, "c": 6.29}, "sites": [["Hf", "2a", 0, 0, 0], ["Cu", "2c", "1/3", "2/3", 0.25], ["Ga", "2d", "1/3", "2/3", 0.75]], "relaxed_in": "r²SCAN", "starting_structure": "a calculated one from the Materials Project"}, "ground_state": {"method": "r²SCAN", "program": "dft", "energy_above_hull_meV_per_atom": 44, "magnetic_order": "none"}, "notes_on_the_results": {"notes": ["No value is given. In PBEsol it has an imaginary harmonic phonon, of 13.4i meV at Γ. The crystal may distort, or be held by its atoms' own motion, or the functional may be wrong. In that phonon, Cu has 71% of the atoms' mean square displacement and Ga 29%. That displacement is 100% along c. Of the mean square motion between Cu and its nearest neighbours (Ga), nearly all is across the bonds. For the linear response, the crystal was first relaxed again in PBEsol, where its volume is 1.7% smaller.", "The remaining notes are on the crystal's structure and ground state.", "The crystal lies 44 meV per atom above another structure of this formula, one from Alexandria in space group P6_3mc."]}, "run_times": {"this_property": ["PBEsol single point, 2 runs (6 atoms): 4 s (144 k-points) and 9 s (1,152 k-points) on 4 vCPUs (AMD EPYC).", "PBEsol relaxation (6 atoms, 486 k-points, 5 steps): 9 s on 4 vCPUs (AMD EPYC).", "PBEsol+SOC DFPT electron–phonon coupling with its ground state, Boltzmann resistivity and Eliashberg equations, stopped early after an imaginary phonon (6 atoms, 486 k-points, 18-point q-mesh): 4.1 min on 60 vCPUs (Intel Xeon).", "Together these used 4.1 vCPU-hours."]}}